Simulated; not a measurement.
{"formula": "CoRu2Ir3", "space_group": "P2_1/m", "property": "relaxed structure and formation energy", "method": {"name": "r²SCAN", "program": "dft", "known_error": "On magnetic metals in our tests, it missed measured formation enthalpies by 0.08 eV per atom and volumes by 2% on average. Its competing phases and elements may have used any of our builds. Put on one zero, their energies agreed within 0.13 meV per atom in nine of ten, but about one magnetic run in fifty ended in another state."}, "notes": ["A learned potential took the relaxation's first steps, and DFT finished it. No distortion of lower symmetry was looked for, except any that an order of spins or orbitals brings, so the crystal may be unstable against one.", "The values with spin–orbit coupling rest on a further run, with no atom moved and the spins started along c. All the others leave it out.", "The hull is built from a list of measured and predicted phases of these elements, in the same method. Most of those were relaxed by a learned potential and then loosely by DFT, which in a few left the potential's cell as it was.", "In our tests the cohesive energies of 22 transition metals missed by 0.4 eV per atom on average, and a compound carries its elements' errors in proportion.", "The states at the Fermi level are averaged over about 0.1 eV.", "A label such as Ru1 counts that element's sites, in the structure's order.", "The formation energy is relative to ferromagnetic fcc Co (lower in r²SCAN than its usual form), hcp Ru and fcc Ir.", "Our list of phases has no other structure of this formula, so none was compared.", "r²SCAN puts the magnetic metals Cr, Fe and Co too low in energy beside many of their compounds, so one that has been made can seem unstable, most of all where that element is among its competing phases. In our tests, the formation energies of CoSb, Co₂P, Zr₂Co, HfCo₂, FeGe, FeSi and Cr₃Si lay about 0.1 to 0.2 eV per atom above measured ones, but those of Pt's alloys with Cr or Fe (CrPt₃, FePt, FePt₃ and Fe₃Pt) lay about as far below.", "r²SCAN can give a metal moments that are too large, or that the real one lacks, and can choose the wrong order."], "values": {"formation_energy_eV_per_atom": 0.028, "energy_above_hull_meV_per_atom": 68, "cohesive_energy_eV_per_atom": 6.42, "band_gap_eV": 0.0, "states_at_fermi_level_per_eV_per_atom": 0.81, "unenhanced_sommerfeld_coefficient_mJ_per_K2_per_mol_of_atoms": 1.91, "density_g_per_cm3": 17.21, "volume_Å3_per_atom": 13.47, "magnetic_order": "antiferromagnetic", "kind_of_order_is_decided_in_this_method": true, "net_moment_μB_per_formula_unit": 0.0, "formation_energy_with_spin_orbit_eV_per_atom": 0.021, "band_gap_with_spin_orbit_eV": 0.0, "states_at_fermi_level_with_spin_orbit_per_eV_per_atom": 0.83, "dimensions_of_bonding": 3, "is_polar": false, "nearest_neighbours_Å": {"Ru–Ir": 2.62, "Co–Ir": 2.64}, "neighbours": {"Co": "7 Ir at 2.64 to 2.71 Å and 5 Ru (2 at 2.65, 1 at 2.66 and 2 at 2.69 Å) [cuboctahedron]", "Ru1": "7 Ir at 2.62 to 2.73 Å, 2 Ru at 2.64 Å and 3 Co (2 at 2.65 and 1 at 2.66 Å) [cuboctahedron]", "Ru2": "8 Ir at 2.63 to 2.71 Å, 2 Ru at 2.64 Å and 2 Co at 2.69 Å [cuboctahedron]", "Ir1": "5 Ru at 2.65 to 2.69 Å, 3 Co (2 at 2.65 and 1 at 2.71 Å) and 4 Ir at 2.67 Å [cuboctahedron]", "Ir2": "5 Ru (1 at 2.63, 2 at 2.67 and 2 at 2.69 Å), 2 Co at 2.67 and 2.69 Å and 5 Ir (2 at 2.67 and 3 at 2.69 Å) [cuboctahedron]", "Ir3": "5 Ru at 2.62 to 2.73 Å, 2 Co at 2.64 Å and 5 Ir (3 at 2.69 and 2 at 2.70 Å) [cuboctahedron]"}, "shortest_distances_of_other_pairs_Å": {"Co–Co": 3.76}, "lowest_mixture_of_other_formulas": [{"formula": "RuIr", "space_group": "Pmma", "share_of_atoms": 0.583, "formation_energy_eV_per_atom": -0.052, "structure_is_from": "our own calculations"}, {"formula": "RuIr5", "space_group": "Cmmm", "share_of_atoms": 0.25, "formation_energy_eV_per_atom": -0.038, "structure_is_from": "Alexandria"}, {"formula": "Co", "share_of_atoms": 0.167}], "energy_above_that_mixture_meV_per_atom": 68}, "structure": {"cell": {"a": 5.351, "b": 3.765, "c": 8.023, "beta": 90.23}, "sites": [["Co", "2e", 0.1261, 0.25, 0.2519], ["Ru", "2e", 0.1203, 0.25, 0.5834], ["Ru", "2e", 0.6244, 0.25, 0.9203], ["Ir", "2e", 0.1211, 0.25, 0.9139], ["Ir", "2e", 0.6241, 0.25, 0.2483], ["Ir", "2e", 0.6314, 0.25, 0.5831]], "relaxed_in": "r²SCAN", "before_relaxation": {"source": "a calculated one from the Alexandria database", "space_group": "P2_1/m", "cell": {"a": 5.37, "b": 3.791, "c": 8.092, "beta": 90.26}, "sites": [["Co", "2e", 0.1257, 0.25, 0.2529], ["Ru", "2e", 0.1195, 0.25, 0.5828], ["Ru", "2e", 0.6257, 0.25, 0.9198], ["Ir", "2e", 0.1201, 0.25, 0.9141], ["Ir", "2e", 0.6245, 0.25, 0.2481], ["Ir", "2e", 0.6307, 0.25, 0.5835]]}}, "run_times": {"relaxation_and_ground_state": ["The learned potential PET-OMat, first guess at the structure, which DFT may not use (12 atoms): 9 s on 4 vCPUs (AMD EPYC).", "r²SCAN single point, 2 runs (12 atoms): 18 s (210 k-points, light settings) and 22 s (60 k-points, spin-polarised) on 4 vCPUs (Intel Xeon).", "r²SCAN single point, 19 runs (spin-polarised): from 9 s (12 atoms, 210 k-points, light settings) to 63 s (24 atoms, 120 k-points, light settings) on 16 vCPUs, summing to 9.6 min.", "r²SCAN relaxation, 3 runs (spin-polarised): from 24 s (12 atoms, 252 k-points, 5 steps) to 41 s (12 atoms, 550 k-points, 4 steps) on 16 vCPUs (AMD EPYC), summing to 1.7 min.", "r²SCAN single point with band energies (24 atoms, 280 k-points, bands at 212 k-points, spin-polarised): 87 s on 16 vCPUs (AMD EPYC).", "r²SCAN single point with density of states (24 atoms, 72 k-points, 576-point k-mesh for the density of states, spin-polarised): 57 s on 16 vCPUs (AMD EPYC).", "r²SCAN+SOC single point with density of states (24 atoms, 72 k-points, 576-point k-mesh for the density of states): 3.7 min on 16 vCPUs (AMD EPYC).", "Together these used 4.7 vCPU-hours."]}}